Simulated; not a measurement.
{"step": "H2* → 2 H*", "face": "Al₃Sc(111)", "about": "Part of a network of reactions for the thermal atomic layer deposition of Al3Sc on itself. The slab was cut from the crystal at rev-vdW-DF2's lattice (a = 4.094 Å), and is 7.3 Å thick, with its lowest 50% of atoms held and Al and Sc outermost. In rev-vdW-DF2 it had the lowest surface energy of 9 endings of 5 low-index faces that aren't polar, each in its smallest cell, at chemical potentials midway between those of the film's equilibria with its two neighbouring solids. In rev-vdW-DF2's tests of this slab with Cl, CO and an adatom, a finer k-mesh than the energies' moved an energy of adsorption by up to 0.03 eV (2.3%), a wider cell (where the site was the same) by 0.04 eV (2.8%), and more held layers by 0.11 eV (7.6%), where the percentages are of those energies' mean size.", "method": "Plane-wave PAW DFT in our DFT code. rev-vdW-DF2 made the structures and vibrations, from starts that learned potentials proposed, and r²SCAN+rVV10, optB88-vdW and RPBE are single points on those structures. optB88-vdW is close kin to rev-vdW-DF2, so their agreement shows little, and RPBE has no dispersion, so it binds large fragments too weakly. A star marks what is adsorbed. Each fragment is alone in its cell on a clean face, where a film that grows is crowded and rough. Energies are electronic, with no zero-point energy unless they say so. The slab is Al48Sc16, with its lowest 32 atoms held, in a cell of 1.16 nm² by 22.5 Å, with a dipole correction. Its k-mesh is 2×2 shifted for structures and 3×3 shifted for energies, which are extrapolated from a Gaussian smearing of 0.2 eV. Each energy had a search for lower electronic states. rev-vdW-DF2's also tested for a magnet, and the other methods have spin only where it found one. Wavenumbers are with the slab held still, so by the reduced mass the stretch of a bond to one of its atoms is too low, by up to about half where that atom is much the lighter. Reactants and products are each at their lowest found, and apart, from runs that aren't among those timed here. For a metal complex that any cycle doses, a whole silane, H2, O2, O3 and N2O, that is only among the forms in which it lands from the gas. Free molecules and solids were relaxed in rev-vdW-DF2 too, in cells and meshes of their own, and each method has one cutoff for them and the slab. Atoms count as bonded within 1.22 times the sum of their covalent radii plus 0.1 Å, and hollows of different stacking aren't told apart.", "search": "The learned potential PET-MAD began 18 scans and 40 guesses with the bonds half made, and refined the lowest, which it also tried at 24 other places. Another learned potential climbed from 32 copies of the lowest tops. DFT tried 2 of the lowest paths, and a lower one may exist. Moves between sites and conformers are taken to be faster than the step. One calculator jumped between all these structures, which is the likely cause of any warning on its trajectory's energy.", "known_errors": ["Against 15 barriers of small molecules on Ru, Rh, Ir and NiAl, derived from measurements (three are those of functionals that match molecular beams, one of them RPBE), the mean absolute error was 0.41 eV (46% of the mean size) in rev-vdW-DF2, 0.50 (55%) in r²SCAN+rVV10, 0.35 (39%) in optB88-vdW and 0.16 (18%) in RPBE. On average rev-vdW-DF2 put the 7 from the gas 0.56 eV (77%) too low, the 5 splittings on the surface 0.29 eV (31%) too low and the 3 recombinations 0.28 eV (22%) too high. In rev-vdW-DF2, 29 differences between them of over 0.2 eV (0.87 on average) were 58% off, and 86% had the right sign. So rev-vdW-DF2 missed our pass mark (0.2 eV and 25%, with differences under 50% off and 85% right in sign). RPBE met it. Trends between faces are barely tested. No measured case had a halogen, a precursor or a large ligand, or was on Mo or a silicide.", "A random 162 steps were searched again on PET-MAD alone, about three times as hard and from another seed. In rev-vdW-DF2 its top was over 0.1 eV lower (about 14% of a typical barrier) in 24, and that much higher in 11. Only 10 of the lower ones were converged saddles that lead to the products, and those were at most 0.5 eV lower.", "As a test of the program alone, VASP made r²SCAN+rVV10 single points on the same structures for 1099 steps of smaller fragments without spin. Its barriers differed from our DFT code's by a mean 0.004 eV (0.6% of their mean size), and by at most 0.03."], "outcome": "The top is a saddle that was converged on DFT's forces, with a negative curvature along its mode. DFT relaxations from its two sides gave the structures before and after it. Those could stop at 0.05 eV/Å, so either may be a shelf and no true minimum. It's the highest point of a path of several stages, not all of which DFT followed.", "top_above_the_reactants_eV": {"rev-vdW-DF2": 0.46, "r²SCAN+rVV10": 0.43, "optB88-vdW": 0.5, "RPBE": 0.52, "range": "0.09 eV, 19% of their mean size (0.07 eV without RPBE)"}, "top_above_the_free_molecule_eV": {"rev-vdW-DF2": 0.19, "r²SCAN+rVV10": 0.13, "optB88-vdW": 0.23, "RPBE": 0.43, "range": "0.30 eV, 122% of their mean size (0.10 eV without RPBE)", "signs": "agree"}, "reaction_energy_eV": {"rev-vdW-DF2": -0.59, "r²SCAN+rVV10": -0.71, "optB88-vdW": -0.6, "RPBE": -0.52, "range": "0.19 eV, 31% of their mean size (0.12 eV without RPBE)", "signs": "agree"}, "rates": {"about": "By transition-state theory, at kT/h over the highest in free energy of the top and the two sides, with no tunnelling, diffusion or count of equivalent paths. Where two fragments meet, a constant is per site, and is to be multiplied by both coverages. The adsorbate's atoms vibrate harmonically on a rigid slab, with imaginary modes and those under 50 cm⁻¹ raised to that, which understates the entropy of what is loosely bound.", "°C": [200, 300, 400], "forward": {"rev-vdW-DF2_zero_point_change_to_the_top_eV": -0.09, "rev-vdW-DF2_prefactor_over_the_top_at_300_°C_per_s": "1.4e+12", "log10_rate_constant_per_s": {"rev-vdW-DF2": [8.2, 8.9, 9.3], "r²SCAN+rVV10": [8.6, 9.2, 9.6], "optB88-vdW": [7.8, 8.5, 9.1], "RPBE": [7.6, 8.4, 8.9], "range": [1.0, 0.8, 0.7], "range_without_RPBE": [0.8, 0.7, 0.5]}}, "backward": {"rev-vdW-DF2_zero_point_change_to_the_top_eV": -0.04, "rev-vdW-DF2_prefactor_over_the_top_at_300_°C_per_s": "1.3e+13", "log10_rate_constant_per_s": {"rev-vdW-DF2": [2.3, 4.3, 5.6], "r²SCAN+rVV10": [1.3, 3.5, 4.9], "optB88-vdW": [1.8, 3.8, 5.3], "RPBE": [2.5, 4.4, 5.8], "range": [1.2, 0.9, 0.9], "range_without_RPBE": [1.0, 0.8, 0.7]}}, "from_the_gas": {"about": "Of an ideal gas that is trapped at every collision, and then either leaves or takes this step, on 15 sites a nm².", "collisions_per_site_and_s_at_10_Pa": [57000.0, 52000.0, 48000.0], "log10_chance_per_collision": {"rev-vdW-DF2": [-3.5, -3.2, -3.0], "r²SCAN+rVV10": [-3.0, -2.8, -2.6], "optB88-vdW": [-4.1, -3.7, -3.4], "RPBE": [-6.2, -5.4, -4.8], "range": [3.2, 2.6, 2.2], "range_without_RPBE": [1.1, 0.9, 0.8]}}}, "in_rev-vdW-DF2": {"apart": {"H2*": "H to 1 Sc (×2)", "H*": "H to 2 Al and 1 Sc"}, "along_the_path": {"before": {"eV_against_the_top_on_the_structures_mesh": -0.5, "parting_H1–H2_Å": 0.78, "bonded": "H to 1 Sc (×2)"}, "top": {"eV_against_the_top_on_the_structures_mesh": 0.0, "parting_H1–H2_Å": 1.01, "bonded": "H to 1 Sc (×2)"}, "after": {"eV_against_the_top_on_the_structures_mesh": -1.01, "parting_H1–H2_Å": 3.08, "bonded": "H to 2 Al and 1 Sc (×2)"}}, "at_the_top": {"bonds_to_the_slab_Å": {"H1–Sc(s)": [2.0], "H2–Sc(s)": [2.0]}, "bader_charge_e": -0.62, "bader_charges_e": {"H1": -0.31, "H2": -0.31}, "work_function_eV": {"clean": 4.43, "with_it": 4.4}, "d_band_centre_of_the_bonded_atoms_when_clean_eV": 1.95, "largest_move_of_a_slab_atom_Å": 0.15, "wavenumbers_cm-1": "865i 366 702 756 1271 1368", "structure_Å": "H1 0.00 0.00 1.29; H2 1.01 0.02 1.29; Sc(s) 0.52 -1.28 -0.15"}}, "run_times": ["a search for a fragment's poses with the learned potential PET-MAD (66 atoms): 168 s on 16 vCPUs (AMD EPYC).", "a search for a step's saddles with the learned potential PET-MAD (66 atoms): 985 s on 16 vCPUs (AMD EPYC).", "rev-vdW-DF2 search for a saddle and its ends in our DFT code, with the learned potential PET-MAD choosing the steps, 2 runs (66 atoms): 251 to 279 s each on 16 vCPUs (AMD EPYC).", "rev-vdW-DF2 relaxation of a slab in our DFT code (64 atoms): 17 s on 16 vCPUs (AMD EPYC).", "rev-vdW-DF2 single point on a slab in our DFT code, with a search for lower electronic states, 3 runs (64 to 66 atoms): 12 to 211 s each on 16 vCPUs (AMD EPYC).", "r²SCAN+rVV10 single point on a slab in our DFT code, with a search for lower electronic states, 2 runs (64 to 66 atoms): 69 to 89 s each on 16 vCPUs (AMD EPYC).", "optB88-vdW single point on a slab in our DFT code, with a search for lower electronic states, 2 runs (64 to 66 atoms): 29 to 31 s each on 16 vCPUs (AMD EPYC).", "RPBE single point on a slab in our DFT code, with a search for lower electronic states, 2 runs (64 to 66 atoms): 25 to 30 s each on 16 vCPUs (AMD EPYC).", "searches for saddles and their ends with a learned potential, and not DFT (66 atoms): 10 s on one shared H100.", "rev-vdW-DF2 force constants of an adsorbate by finite differences in our DFT code (66 atoms): 129 s on 16 vCPUs (AMD EPYC)."]}